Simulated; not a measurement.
{"formula": "BaSrMgP2", "space_group": "Cmc2_1", "property": "band gap", "method": {"name": "HSE06, without phonons or spin–orbit coupling, but for the values that name the coupling", "program": "dft", "known_error": "In our tests on 150 semiconductors to which it gave 1 to 4 eV, HSE06 missed the measured gap by 0.3 eV on average, and was up to about 1 eV too narrow in ionic ones."}, "notes": ["Coordinates of k are in the reciprocal axes of the conventional cell."], "values": {"band_gap_eV": 1.8, "gap_type": "indirect", "valence_top_at": "Γ", "conduction_bottom_at": "zone-boundary point k = (0, 1, 0)", "least_direct_gap_eV": 2.01, "least_direct_gap_at": "zone-boundary point k = (0, 1, 0)", "band_gap_with_spin_orbit_eV": 1.79}, "structure": {"cell": {"a": 4.344, "b": 16.009, "c": 8.121}, "sites": [["Ba", "4a", 0, 0.054, 0], ["Sr", "4a", 0, 0.2009, 0.3403], ["Mg", "4a", 0, 0.4037, 0.1381], ["P", "4a", 0, 0.1785, 0.7039], ["P", "4a", 0, 0.4456, 0.8125]], "relaxed_in": "r²SCAN+rVV10", "starting_structure": "a calculated one, made by putting other elements into a structure from the Materials Project or the Crystallography Open Database and relaxing it with the learned potential PET-OMat"}, "ground_state": {"method": "r²SCAN+rVV10", "program": "dft", "energy_above_hull_meV_per_atom": 49, "band_gap_eV": 1.43, "magnetic_order": "none"}, "notes_on_the_results": {"notes": ["The gap with spin–orbit coupling is HSE06's, less the 0.01 eV that the coupling takes from the gap in r²SCAN on this structure.", "The remaining notes are on the crystal's structure and ground state.", "The crystal lies 49 meV per atom above another structure of this formula, one from OQMD in space group Cmc2_1 too but with its atoms arranged differently."]}, "run_times": {"this_property": ["HSE06 single point with band energies (10 atoms, 48 k-points, bands at 1 k-point): 18 s on 16 vCPUs (AMD EPYC).", "r²SCAN single point, 2 runs (10 atoms): 11 s (40 k-points) and 18 s (160 k-points) on 4 vCPUs (AMD EPYC).", "r²SCAN single point with band energies, 2 runs (10 atoms, 40 k-points): 11 s (bands at 8 k-points) and 21 s (bands at 45 k-points) on 4 vCPUs (AMD EPYC).", "r²SCAN+SOC single point with band energies (10 atoms, 40 k-points, with a search for the band edges over many further k-points): 32 s on 16 vCPUs (AMD EPYC).", "Together these used 17 vCPU-minutes.", "Of these, the runs added for a study of the band edges with spin–orbit coupling (methods run: r²SCAN, r²SCAN+SOC) used 13 vCPU-minutes.", "A calculation may also rest on runs that weren't added for it."]}}